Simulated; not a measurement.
{"formula": "CaNiPtGe2", "space_group": "I-4m2", "property": "electric field gradients and quadrupole couplings", "method": {"name": "r²SCAN", "program": "our DFT code", "known_error": "These runs use's own PAW data, which differ from the ground state's."}, "notes": ["The gradients are for atoms at rest. Vzz is the tensor's principal value of largest size. A coupling is the size of eQVzz/h, for the isotope's tabulated quadrupole moment Q (Stone, IAEA, INDC(NDS)-0833, 2021).", "Spin–orbit coupling is left out, which can move the gradients at and beside Pt. In our tests it moved some heavy elements' by next to nothing, and Bi's in Bi₂Se₃ by over half.", "We haven't compared a gradient at Pt with measurement, so the known error doesn't cover it."], "caution": "Some of these results are doubtful; see the notes after them.", "values": {"sites": {"Ca": {"Vzz_1e21_V_per_m2": -0.87, "asymmetry": 0.0, "isotope": "43Ca", "quadrupole_coupling_size_MHz": 0.859, "highest_NQR_line_MHz": 0.184}, "Ni": {"Vzz_1e21_V_per_m2": 0.9, "asymmetry": 0.0, "isotope": "61Ni", "quadrupole_coupling_size_MHz": 3.53, "highest_NQR_line_MHz": 1.76}, "Pt": {"Vzz_1e21_V_per_m2": -0.56, "asymmetry": 0.0, "Vzz_axis": "along c"}, "Ge": {"Vzz_1e21_V_per_m2": 5.22, "asymmetry": 0.14, "isotope": "73Ge", "quadrupole_coupling_size_MHz": 24.7, "highest_NQR_line_MHz": 4.11}}}, "structure": {"cell": {"a": 4.157, "c": 10.217}, "sites": [["Ca", "2a", 0, 0, 0], ["Ni", "2c", 0, 0.5, 0.25], ["Pt", "2d", 0, 0.5, 0.75], ["Ge", "4e", 0, 0, 0.3748]], "relaxed_in": "r²SCAN", "starting_structure": "a calculated one from the Alexandria database"}, "ground_state": {"method": "r²SCAN", "program": "our DFT code", "energy_above_hull_meV_per_atom": 36, "magnetic_order": "none"}, "notes_on_the_results": {"notes": ["At Pt, a coarser mesh of k-points changes the gradient by 7%.", "By Löwdin's projections in our DFT code, Pt's d orbitals hold 9.01 electrons, and dxy + dx²−y² − (dxz + dyz)/2 − dz² is −0.04, with z along the axis of Vzz. These counts move charge from anions to cations, so they compare only between sites with like neighbours, and to about 0.03 electron. A positive imbalance makes Vzz more positive, but uneven p orbitals, which aren't counted, often outweigh it.", "The gradient at Pt is what is left of large parts that cancel.", "The gradient at Ni is less sure than the known error says. In our repeats of gradients over 0.3 × 10²¹ V/m² that passed our other checks, our DFT code's and VASP's sizes differed by over a quarter at 17 of 48 sites of Ni, against 4% of the sites of most other elements.", "At Ca, Ni and Ge, a coarser mesh of k-points may change the gradient by up to a quarter, or by 0.04 × 10²¹ V/m² where it is small."]}, "run_times": {"this_property": ["Our DFT code, r²SCAN single point with electric field gradients (5 atoms, 4,608 k-points): 57 s on 4 vCPUs (Intel Xeon).", "Our DFT code, r²SCAN single point with electric field gradients on a coarser k-mesh as a check (5 atoms, 2,025 k-points): 34 s on 4 vCPUs (Intel Xeon).", "Our DFT code, r²SCAN single point (5 atoms, 972 k-points): 22 s on 4 vCPUs (AMD EPYC).", "Together these used 7.5 vCPU-minutes."]}}